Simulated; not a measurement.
{"formula": "Ti2FeNiPd2Al2", "space_group": "P-4m2", "property": "magnetocrystalline anisotropy and orbital moments", "method": {"name": "r²SCAN with spin–orbit coupling, in the projected form, by second variation, summed by tetrahedra", "program": "dft", "known_error": "On 20 ferromagnetic metals in our tests, given their measured structures and orders, it had the measured easy direction for 16 and the anisotropy constant within a factor of two for 10, but another order can reverse its sign. r²SCAN has no unique form for spins that can tilt. On 60 random magnets with small cells, in the DFT code but with smearing, older PAW data and coarser k-meshes, the spin–orbit part in its multicollinear form, which we trust less, differed from the projected form's by a median of 21%, and had the other sign for 6. In the projected form, second variation came within 10% of self-consistent runs for 56 of the 58 of those that had both."}, "notes": ["In the calculated order, spins are opposed in all of the Fe–Fe pairs at 4.27 Å and in none at 6.04 Å. The real crystal's pattern can be another.", "The anisotropy is for 0 K, and includes the dipolar energy. We haven't tested the orbital moments against measurements.", "An element's sites are numbered as they come in the structure.", "The remaining notes are on the crystal's structure and ground state.", "r²SCAN puts the magnetic metals Cr, Fe and Co too low in energy beside many of their compounds, so one that has been made can seem unstable, most of all where that element is among its competing phases.", "r²SCAN can give a metal moments that are too large, or that the real one lacks, and can choose the wrong order."], "structure": {"cell": {"a": 4.272, "c": 6.067}, "sites": [["Ti", "2g", 0, 0.5, 0.2493], ["Fe", "1a", 0, 0, 0], ["Ni", "1c", 0.5, 0.5, 0.5], ["Pd", "1b", 0.5, 0.5, 0], ["Pd", "1d", 0, 0, 0.5], ["Al", "2g", 0, 0.5, 0.7501]], "relaxed_in": "r²SCAN", "starting_structure": "a calculated one from the Open Quantum Materials Database"}, "values": {"anisotropy_constant_MJ_per_m3": 0.081, "anisotropy_energy_meV_per_magnetic_atom": 0.056, "easy_axis": "c", "direction_is_clear_of_the_k_point_error": true, "orbital_moments_μB": {"spins along c": {"Fe": 0.025, "Pd2": 0.001}, "spins along a": {"Fe": 0.027, "Pd2": 0.006}}}, "ground_state": {"method": "r²SCAN", "program": "dft", "energy_above_hull_meV_per_atom": 26, "magnetic_order": "antiferromagnetic"}, "notes_on_the_results": {"notes": ["Spin–orbit coupling is added to the collinear state by second variation. In r²SCAN the spin moments within atomic spheres are Fe ±2.01, Pd2 ±0.05 μB.", "The easy axis is c. Spins at right angles to it, along a, cost 0.056 meV per magnetic atom more, so K = 0.081 MJ/m³, to within about 0.011 from the k-points and how they are summed.", "In meV per magnetic atom, the energy along a less that along c is made of +0.042 from spin–orbit coupling in second variation with smearing, +0.008 from removing the smearing and +0.005 from the dipolar fields between the atoms (without a sample's shape). Half the change in each element's spin–orbit energy is Ti −0.008, Fe +0.025, Ni −0.001, Pd +0.026, Al +0.000. That splits what two elements cause together equally between them, and would add up to the first part if second order were exact.", "Orbital moments are means over a site's atoms, projected on orthogonalised (Löwdin) atomic orbitals, in second variation, and positive where parallel to the atom's spin.", "The dipolar part is summed over the spin density of the run without spin–orbit coupling. It leaves out each atom's field on itself, taking an atom to be all the points that lie nearest to it.", "In its projected form, r²SCAN sees the spin density only along the direction that is being tested, so a tilt of the spins away from that direction has no exchange field.", "The finest k-mesh has 1,728 points. The directions' energies are summed on it by tetrahedra, which have no smearing but converge more slowly with the k-mesh. The density, the spin and orbital moments and the elements' shares have a Gaussian smearing of 0.1 eV. The PAW data and the cutoff, of 561 eV, are the defaults of the DFT code."]}, "run_times": {"this_property": ["r²SCAN single point (16 atoms, 216 k-points, spin-polarised): 34 s on 8 vCPUs (Intel Xeon).", "NumPy and SciPy, dipolar sum over the spin density: 7 s on 8 vCPUs (Intel Xeon).", "r²SCAN single point with force-theorem magnetic anisotropy, continued from the converged state (16 atoms, 216 k-points, 1,728-point k-mesh for the non-self-consistent bands, spin-polarised): 5.3 min on 8 vCPUs (Intel Xeon).", "Together these used 48 vCPU-minutes."]}}